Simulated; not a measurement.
{"formula": "Fr2AgAmI6", "space_group": "Fm-3m", "property": "band gap", "method": {"name": "HSE06, without phonons or spin–orbit coupling", "program": "our DFT code", "known_error": "We have no test on such magnets, and in our tests on four magnetic dioxides of actinides HSE06 missed the measured gap by 0.3 eV on average."}, "notes": ["The least direct gap is taken within one spin.", "With americium this gap may depend on the code: in our one test, of its diiodide, VASP's was 0.4 eV narrower than our DFT code's.", "HSE06's band edges were sought on its k-mesh, at points where the ground state's bands lie at or near their edges, and where its own levels pointed to a narrower gap. So a place that symmetry doesn't fix is usually taken from those bands, and is only rough.", "HSE06 with spin–orbit coupling isn't set up here for magnets.", "Spin–orbit coupling, which is left out, splits a partly filled f shell, and may change this gap markedly.", "Coordinates of k are in the reciprocal axes of the conventional cell.", "The remaining notes are on the crystal's structure and ground state.", "Nearly all the compounds of Am and Fr from which the hull is built are copies of like elements' compounds, so a missing competing phase is likelier than usual.", "A partly filled 5f shell has several states in r²SCAN, and a calculation can end in one that is up to 0.1 eV per atom above the lowest, with another gap and another ranking of the magnetic orders. In our tests, r²SCAN's volumes for metals with moments on americium ran from 4 to 15% too large. In our tests against measurement, r²SCAN bound trivalent americium too weakly, by about 0.8 eV for each Am atom, and tetravalent by 0.4. So it can make americium divalent where it really isn't.", "The ground state's moments on americium are the spins alone, without the orbital moments that spin–orbit coupling brings. In trivalent americium, the usual kind, the orbital moment cancels the spin, so americium may really have no moment.", "DFT can miss strong correlation in the 5f bands of americium, so the real states at the Fermi level may be quite different.", "Without a U, r²SCAN+rVV10 can turn an insulating oxide or halide with moments into a metal.", "r²SCAN+rVV10 can give a metal moments that are too large, or that the real one lacks, and can choose the wrong order."], "caution": "Some of these results are doubtful; see the notes after them.", "values": {"band_gap_eV": 1.18, "gap_type": "indirect, but nearly direct", "valence_top_at": "L", "conduction_bottom_at": "near k = (0.5, 0.5, 0)", "least_direct_gap_eV": 1.2, "least_direct_gap_at": "near k = (0.5, 0.5, 0)", "band_gap_with_spin_orbit_eV": null}, "structure": {"cell": {"a": 12.071}, "sites": [["Fr", "8c", 0.25, 0.25, 0.25], ["Ag", "4a", 0, 0, 0], ["Am", "4b", 0.5, 0.5, 0.5], ["I", "24e", 0.2457, 0, 0]], "relaxed_in": "r²SCAN+rVV10", "starting_structure": "a guess, made by putting other elements into another crystal's structure, with its cell estimated from like compounds, by learned potentials and a fit to DFT's volumes"}, "ground_state": {"method": "r²SCAN+rVV10", "program": "our DFT code", "energy_above_hull_meV_per_atom": 6, "band_gap_eV": 0.0, "band_gap_with_spin_orbit_eV": 0.0, "magnetic_order": "ferromagnetic", "kind_of_order_is_decided_in_this_method": false}, "notes_on_the_results": {"notes": ["Both edges belong to the majority spin.", "HSE06's state is the lower of two that were found with the d or f orbitals filled differently, by 47 meV per atom.", "The structure was relaxed as a metal's, since r²SCAN+rVV10 leaves it no gap.", "The remaining notes are on the crystal's structure and ground state.", "The magnetic order is undecided, since the lowest states are too close to rank with confidence."]}, "run_times": {"this_property": ["Our DFT code, HSE06 single point with band energies, 2 runs (10 atoms, 16 k-points, bands at 4 k-points, spin-polarised): 3.7 to 4.8 min each on 32 vCPUs (Intel Xeon).", "Our DFT code, PBEsol+U single point, 2 runs (10 atoms, 2×2×2 k-mesh, spin-polarised): 23 to 31 s each on 4 vCPUs (Intel Xeon).", "Our DFT code, PBEsol+U search for the lowest filling of the orbitals (10 atoms, 2×2×2 k-mesh, spin-polarised, light settings): 4.8 min on 4 vCPUs (Intel Xeon).", "Together these used 4.9 vCPU-hours."]}}